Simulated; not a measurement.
{"formula": "BaZnBi2", "space_group": "I4/mmm", "property": "electron–phonon coupling and superconductivity", "method": {"name": "An attempt at harmonic phonons and their coupling to the electrons by linear response in r²SCAN, without spin–orbit coupling", "program": "dft", "known_error": "In our tests, several metals that have been made had an imaginary phonon in PBEsol, and of the 48 that didn't, three had one in r²SCAN."}, "notes": ["The second relaxation and the linear response have no dispersion forces."], "values": {"electron_phonon_coupling_lambda": null, "superconducting_temperature_K": null}, "structure": {"cell": {"a": 4.608, "c": 23.812}, "sites": [["Ba", "4e", 0, 0, 0.1196], ["Zn", "4d", 0, 0.5, 0.25], ["Bi", "4c", 0, 0.5, 0], ["Bi", "4e", 0, 0, 0.3197]], "relaxed_in": "r²SCAN+rVV10", "starting_structure": "a calculated one from the Materials Project"}, "measured": ["The measured Sommerfeld coefficient is 0.48 mJ/K² per mole of formula units, at a low temperature, from the heat capacity, on a single crystal (Ren et al., arXiv:1802.10593, 2018).", "A measured coefficient includes the enhancement of the electrons' mass by phonons and by spin fluctuations."], "ground_state": {"method": "r²SCAN+rVV10", "program": "dft", "energy_above_hull_meV_per_atom": 1, "magnetic_order": "none"}, "notes_on_the_results": {"notes": ["No value is given. In r²SCAN it has an imaginary harmonic phonon, of 7.7i meV at Γ. The crystal may distort, or be held by its atoms' own motion, or the functional may be wrong. Over the two modes of that frequency, Bi has 100% of the atoms' mean square displacement. That displacement is 100% in the plane of a and b. Of the mean square motion between Bi and its nearest neighbours (Bi and Zn), 50% is along the bonds and the rest across them. The run stops at the first phonon past about 2.5i meV, so any that it hadn't reached may be more strongly imaginary. For the linear response, the crystal was first relaxed again in r²SCAN, where its volume is 2.5% larger. Spin–orbit coupling is left out, which may matter with Bi."]}, "run_times": {"this_property": ["r²SCAN single point, 2 runs (8 atoms): 9 s (49 k-points) and 18 s (324 k-points) on 4 vCPUs (AMD EPYC).", "r²SCAN relaxation (8 atoms, 144 k-points, 7 steps): 29 s on 4 vCPUs (AMD EPYC).", "r²SCAN DFPT electron–phonon coupling with its ground state, Boltzmann resistivity and Eliashberg equations, stopped early after an imaginary phonon (8 atoms, 72 k-points, 9-point q-mesh): 4.4 min on 16 vCPUs (AMD EPYC).", "Together these used 75 vCPU-minutes."]}}